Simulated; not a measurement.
{"formula": "SrZrTeO6", "space_group": "P-31c", "property": "lattice thermal conductivity", "of": {"temperature_K": 300}, "method": {"name": "the phonons' Boltzmann equation with three-phonon, four-phonon and isotope scattering, and wave-like tunnelling between branches, on forces from r²SCAN", "program": "The DFT code, phono3py 4.13 and FourPhonon 1.3, with our own scripts for the force constants", "known_error": "In our test of r²SCAN near 300 K on 44 crystals that are bonded in three dimensions, it lay typically 13% above single crystals' measured values and 50% above polycrystals', and one in ten was off by a factor of 2."}, "notes": ["The crystal is taken as perfectly ordered, and any mixing of its elements on one kind of site, as in a solid solution, would usually lower the conductivity, and greatly if their masses differ widely.", "The conductivity is a mean over directions, for the perfect lattice as it is at 0 K, whether or not that survives to this temperature.", "The force constants were fitted to the forces in 78 randomly displaced supercells, with Born charges found by perturbation theory with r²SCAN.", "The strongest bonds set the cubic forces' share, which says little of a loosely held atom.", "The carriers' medians are weighted by the heat that each mode carries, and that of the free path needn't be the product of the other two. These medians follow whichever modes still carry the heat, so more scattering can raise them.", "Branches are counted from the lowest at each wavevector.", "The phonons' mesh has 405 wavevectors, and a listed mode's share of the heat is that of all its equivalent wavevectors together. The modes nearest Γ also stand for the longer waves that the mesh misses, so their shares, and those of the lowest frequencies, depend on the mesh.", "Tunnelling between branches is in the conductivity, and is left out of the shares of the heat and of the medians.", "Wavevectors q are in the reciprocal axes of the conventional cell.", "The values leave out spin–orbit coupling.", "The remaining notes are on the crystal's structure and ground state.", "The gap in r²SCAN is typically 20 to 30% too narrow, by our tests."], "caution": "Some of these results are doubtful; see the notes after them.", "structure": {"cell": {"a": 5.418, "c": 10.512}, "sites": [["Sr", "2b", 0, 0, 0], ["Zr", "2c", "1/3", "2/3", 0.25], ["Te", "2d", "2/3", "1/3", 0.25], ["O", "12i", 0.0242, 0.3891, 0.6465]], "relaxed_in": "r²SCAN", "starting_structure": "a calculated one from the Alexandria database"}, "values": {"conductivity_W_per_m_K": 5.0, "conductivity_by_axis_W_per_m_K": {"a": 5.8, "b": 5.8, "c": 3.2}, "isotopically_pure_conductivity_W_per_m_K": 5.0, "conductivity_in_100_nm_grains_W_per_m_K": 3.6, "conductivity_by_axis_within_one_100_nm_grain_W_per_m_K": {"a": 4.2, "b": 4.2, "c": 2.4}, "frequency_below_which_heat_is_carried_in_100_nm_grains_cm-1": {"50%": 69, "90%": 222}, "percent_of_heat_by_the_lowest_three_branches_in_100_nm_grains": 53, "lattice_thermal_diffusivity_mm2_per_s": 2.3, "isochoric_heat_capacity_MJ_per_m3_K": 2.11, "heat_carriers": {"median_free_path_nm": 24, "median_speed_km_per_s": 2.4, "median_lifetime_ps": 9.5, "percent_of_heat_capacity_that_carries_half_the_heat": 1.6}, "frequency_below_which_heat_is_carried_cm-1": {"50%": 57, "90%": 166}, "percent_of_heat_by_frequency_cm-1": {"0 to 50": 28, "50 to 100": 55, "100 to 150": 5, "150 to 200": 3, "200 to 250": 1, "250 to 300": 3, "over 300": 3}, "percent_of_heat_by_branch": {"1": 17, "2": 19, "3": 26, "4": 8, "5": 9, "6": 4, "7 to 54": 16}, "modes_that_carry_the_most_heat": [{"branch": 3, "at": "q = (1/9, 0, 0)", "equivalent_wavevectors": 6, "frequency_cm-1": 52, "speed_km_per_s": 6.4, "lifetime_ps": 24, "percent_of_heat": 9.2}, {"branch": 3, "at": "q = (1/9, 0, 1/5)", "equivalent_wavevectors": 12, "frequency_cm-1": 57, "speed_km_per_s": 5.8, "lifetime_ps": 12, "percent_of_heat": 6.1}, {"branch": 2, "at": "q = (1/9, 0, 1/5)", "equivalent_wavevectors": 12, "frequency_cm-1": 30, "speed_km_per_s": 3.3, "lifetime_ps": 26, "percent_of_heat": 4.2}, {"branch": 1, "at": "q = (1/9, 0, 1/5)", "equivalent_wavevectors": 12, "frequency_cm-1": 28, "speed_km_per_s": 2.7, "lifetime_ps": 34, "percent_of_heat": 3.8}, {"branch": 3, "at": "q = (0, 0, 1/5)", "equivalent_wavevectors": 2, "frequency_cm-1": 27, "speed_km_per_s": 4.2, "lifetime_ps": 53, "percent_of_heat": 2.4}, {"branch": 2, "at": "q = (1/9, 0, 0)", "equivalent_wavevectors": 6, "frequency_cm-1": 27, "speed_km_per_s": 3.4, "lifetime_ps": 19, "percent_of_heat": 2.1}, {"branch": 1, "at": "q = (1/9, 0, 0)", "equivalent_wavevectors": 6, "frequency_cm-1": 20, "speed_km_per_s": 2.3, "lifetime_ps": 38, "percent_of_heat": 1.8}, {"branch": 5, "at": "q = (1/9, 0, 2/5)", "equivalent_wavevectors": 12, "frequency_cm-1": 69, "speed_km_per_s": 4.5, "lifetime_ps": 6.6, "percent_of_heat": 1.6}], "heat_capacity_weighted_anharmonic_linewidth_percent_of_frequency": 1.5, "cubic_forces_at_classical_thermal_displacements_percent_of_harmonic": 14, "four_phonon_percent_of_heat_carrying_phonons_scattering": 5, "tunnelling_percent_of_conductivity": 5}, "ground_state": {"method": "r²SCAN", "program": "dft", "energy_above_hull_meV_per_atom": 21, "magnetic_order": "none"}, "notes_on_the_results": {"notes": ["The conductivity would be 5% higher without four-phonon scattering, and 1% higher in the relaxation-time approximation.", "Our own correction for the longest sound waves, which phono3py's mesh samples poorly, gives 12% of the conductivity.", "The grains' walls are taken to scatter every phonon. The conductivity in grains includes 0.23 W/(m K) of tunnelling, which was calculated again with the walls' scattering added to the modes' widths. The values by axis within one grain include tunnelling.", "Tunnelling isn't calculated again for the mean values without four-phonon scattering and with one isotope of each element, but is held at 0.23 W/(m K).", "By the fitted force constants, the lowest optical mode at Γ is 67 cm⁻¹, moving the atoms mostly perpendicular to c, with 41% of its kinetic energy on Te, 30% on O and 30% on Zr; and the lowest mode of the waves that double the cell, at M, is 27 cm⁻¹, with 44% of its kinetic energy on Sr, 35% on Zr and 14% on O. Under 40 cm⁻¹ the fit can be off by tens of cm⁻¹, and can hide a weak instability. A mode can be low because its atoms are heavy, so these shares needn't show which atom is held most loosely.", "A separate calculation of its harmonic spectrum, by frozen waves, found no imaginary mode at its own wavevectors."]}, "run_times": {"this_property": ["Drawing of randomly displaced supercells: 1 s on 4 vCPUs (AMD EPYC).", "r²SCAN single point, 60 runs: from 7 s (90 atoms, 2 k-points) to 40 s (90 atoms, 6 k-points) on 16 vCPUs, summing to 12 min.", "r²SCAN single point, 22 runs: from 13 s (54 atoms, 3 k-points) to 25 s (54 atoms, 6 k-points) on 4 vCPUs (AMD EPYC), summing to 7.4 min.", "r²SCAN DFPT permittivity and Born charges with their ground state (18 atoms, 48 k-points, further k-points of its own for the field's response): 15 s on 16 vCPUs (AMD EPYC).", "phono3py and FourPhonon, phonon Boltzmann transport with three-phonon scattering and randomly sampled four-phonon processes, after a fit of force constants to given forces (18 atoms, 405 three-phonon q-points): 3.5 min on 16 vCPUs (Intel Xeon).", "Together these used 4.8 vCPU-hours."]}}